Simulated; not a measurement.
{"film": "amorphous In–Ga–Zn oxide (In:Ga:Zn = 3:2:1)", "defect": "one H in an oxygen vacancy", "method": "Plane-wave PAW DFT in VASP 6.6.1, with the potentials In_d, Ga_d_GW, Zn, O and H, at 450 eV, in a periodic amorphous cell of about 72 metal atoms, made self-consistent at the one k-point (¼, ¼, ¼). Each run begins with a rough one in PBEsol, which in a charged cell gives a BRMIX warning, as it starts from neutral atoms. Every run is a single point at a structure that r²SCAN relaxed in our DFT code, in a cell that a learned potential had quenched. A defect's structure is a minimum from a search about one site. It needn't be the lowest there, nor its charge the stable one. The cell has one defect for about 100 O, and a uniform background cancels any charge. Its O are matched to the perfect film's by the least movement, which also names any vacant site, and a distance from the defect is from the nearest of that site and its H. r²SCAN and LAK are meta-GGAs, and HSE06 is a screened hybrid. A shift is a core electron's binding energy, as XPS sees it, less its element's mean in the perfect cell. An initial-state shift has no hole, and is that of the depth of r²SCAN's 1s level, for the metals too. A shift with the hole comes from the cost in total energy of taking an electron from one atom's O 1s, In 3d, Ga 2p or Zn 2p shell and out of the cell, while the valence electrons relax, without spin, and the atoms and the other core electrons are held. That cost less the 1s level's depth is set against its mean over eight O, or two atoms of that metal, drawn at random from the perfect cell, and the difference is added to the initial-state shift. A defect's cell is aligned with the perfect one on the levels of the half of the atoms that lie furthest from the defect. The atoms described are any hydroxyl's O, the nearest metal to any H on metal and, where electrons are trapped, the nearby metal or pair of metals whose spheres gain most s electrons in r²SCAN. Beside an H, those must also match the metals that hold the electrons in our DFT code. If that leaves no O or no metal, the most changed one is added, which is that within 4 Å whose 1s level the defect moves most, up or down. In, Ga and Zn count as bonded to O within 2.65, 2.35 and 2.5 Å, and to H within 2.45, 2.2 and 2.25, and H to O within 1.3.", "film's_making": "The film is modelled by 8 cubic, periodic and stoichiometric cells of 174 atoms, with no surface and no hydrogen of their own. A learned potential cooled each from a melt, at 10 K/ps from 1,900 to 700 K, at no pressure. r²SCAN relaxed the cells to zero pressure, though a cube keeps a shear stress of about 1 GPa, and aged them: it put a vacancy (neutral, and +2) or a proton at each O, or a hydride beside each metal atom, relaxed, undid that and relaxed again, and kept any form that was over 0.04 eV lower with no O–O or metal–metal bond. A wider search can still find lower ones. A sputtered or ALD film isn't made so, and its structure may differ.", "known_errors": "An initial-state shift can have the wrong sign beside a defect: in our first 450 or so defects, r²SCAN's hole added 0.4 to 1.0 eV at a hydroxyl, and took 0.3 to 1.0 eV from a metal with trapped electrons, 0.2 ± 0.1 from a hydride's metal and 0.1 ± 0.2 from an O beside a vacancy. Beside a charged defect that was alone, with no free carriers, the shifts would be roughly 0.2 eV higher for each positive charge and lower for each negative one, which can be 100% of them, and that isn't added. The few drawn atoms leave the zero of the shifts with a hole unsure by about 0.04 eV, or 8% of a shift of 0.5 eV. In five defects' cells, a cutoff of 600 eV or four k-points moved r²SCAN's shifts by at most 0.01 eV, or 2% of their mean size. Between gases, such shifts were within about 5% of those of PySCF with all electrons, though each metal had only two or three gases. No larger cell was tried, and no second code has repeated a film.", "lab_check": "Against hydroxyls' measured O 1s shifts in eight crystalline hydroxides and oxyhydroxides, r²SCAN's were 14% (0.16 eV) off on average, mostly too small, which passes our bar of 25%. LAK's and HSE06's were 12% off. In amorphous InGaZnO₄, ZnGa₂O₄ and ZnAl₂O₄, seven separations of O 1s from a metal's line, less the same in that metal's own oxide, were 92% (0.23 eV) off in r²SCAN, which misses that bar, though the sources themselves scatter by 0.1 to 0.3 eV. The shifts of metal–metal bonds in GaSe and InSe had the right sign and were 33% too small, but are too few for a test. No shift at a vacancy or a hydride was checked.", "series": "XPS shifts: single H atoms in oxygen vacancies in amorphous In–Ga–Zn oxide (In:Ga:Zn = 3:2:1)", "cell": {"name": "cell 7, site 111", "atoms_with_no_defect": "In36 Ga24 Zn12 O102", "side_Å": 13.07, "film's_density_g/cm³": 6.15}, "charge": "−1", "hydrogen_is": "H on metal", "metals_about_the_vacant_site_in_the_perfect_film": "In2Ga", "atoms_within_4_Å_of_the_defect_or_described_below,_by_their_numbers_in_this_cell,_xyz_in_Å": "the vacant site: 0.14 -0.29 -0.12; H 173: 0.00 0.00 0.00; Ga 38: 0.18 1.50 -0.59; In 22: 0.38 0.06 2.15; O 141: 0.89 -2.40 -0.29; In 19: 0.27 -1.53 -2.06; O 155: -0.17 0.59 -2.44; O 162: 1.12 1.91 1.18; O 116: -2.18 -1.78 0.33; O 140: 2.44 -0.21 1.61; O 157: -1.72 0.58 2.26; O 90: -1.29 2.64 -0.18; O 100: 0.57 -2.06 2.40; O 91: 1.34 2.62 -1.49; In 0: 2.59 -2.20 1.08; O 113: -1.71 -1.70 -2.65; In 13: -1.08 -3.15 1.52; Ga 44: -2.82 -2.25 -1.33; Ga 39: 3.18 1.50 1.32; In 33: -2.69 2.43 1.42; In 8: -3.39 -0.77 1.79; O 152: 1.79 -1.61 -3.47; In 28: 3.83 -2.09 -1.58", "about_this_form": ["In r²SCAN this form's highest filled level lies over the conduction edge or within 0.3 eV of it, so in a larger cell the band may take its electrons.", "Its H is bonded as at charge +1, and metals nearby trap the two further electrons. Except in Ga-rich films with no In, such forms nearly always lie over their site's form at +1 in HSE06, even with the Fermi level at the conduction edge."], "atoms": [{"line": "O 1s of atom 141", "is": "the most changed O within 4 Å", "neighbours_(and_how_many_O_each_metal_has)": "Ga at 1.89 Å (5 O), In at 2.06 Å (5 O), In at 2.20 Å (5 O)", "from_the_defect_Å": 2.24, "in_the_perfect_film": "Ga at 1.92 Å (5 O), In at 2.07 Å (5 O), In at 2.23 Å (6 O), In at 2.43 Å (6 O)", "moved_from_there_Å": 1.27, "initial-state_shift_in_r²SCAN_eV": -0.22, "of_which_the_change_from_the_perfect_film_eV": -0.85, "shift_with_the_hole_eV": {"r²SCAN": -0.44, "LAK": -0.49, "HSE06": -0.47}}, {"line": "Ga 2p of atom 38", "is": "the nearest metal to an H on metal", "neighbours": "O at 1.85, 1.91, 2.04 and 2.09 Å; H at 1.62 Å; nearest metal In at 3.07 Å", "from_the_defect_Å": 1.62, "in_the_perfect_film": "O at 1.85, 1.85, 1.94, 2.07 and 2.07 Å; nearest metal In at 3.05 Å", "moved_from_there_Å": 0.12, "initial-state_shift_in_r²SCAN_eV": 0.01, "of_which_the_change_from_the_perfect_film_eV": 0.45, "shift_with_the_hole_eV": {"r²SCAN": -0.22, "LAK": -0.2, "HSE06": -0.26}}, {"line": "In 3d of atom 28", "is": "a metal with a share of the trapped electrons", "neighbours": "O at 2.09, 2.13 and 2.20 Å; nearest metal In at 2.93 Å", "from_the_defect_Å": 4.35, "in_the_perfect_film": "O at 2.02, 2.06, 2.07, 2.20 and 2.38 Å; nearest metal Zn at 3.04 Å", "moved_from_there_Å": 0.37, "s_electrons_gained_in_r²SCAN": 0.19, "initial-state_shift_in_r²SCAN_eV": -0.2, "of_which_the_change_from_the_perfect_film_eV": -0.36, "shift_with_the_hole_eV": {"r²SCAN": -0.8, "LAK": -0.84, "HSE06": -0.86}}, {"line": "In 3d of atom 0", "is": "a metal with a share of the trapped electrons", "neighbours": "O at 2.06, 2.20, 2.25, 2.26 and 2.42 Å; nearest metal In at 2.93 Å", "from_the_defect_Å": 3.33, "in_the_perfect_film": "O at 2.06, 2.20, 2.22, 2.23, 2.24 and 2.29 Å; nearest metal Ga at 3.12 Å", "moved_from_there_Å": 0.57, "s_electrons_gained_in_r²SCAN": 0.05, "initial-state_shift_in_r²SCAN_eV": 0.12, "of_which_the_change_from_the_perfect_film_eV": 0.21, "shift_with_the_hole_eV": {"r²SCAN": -0.29, "LAK": -0.35, "HSE06": -0.34}}], "other_atoms_within_4_Å": {"columns": "the atom (and its neighbours), its distance from the defect in Å, its initial-state shift in r²SCAN, and the change in that from the perfect film, in eV", "rows": ["In 22 (5 O and 1 H, was 6 O) 2.19 -0.02 0.47", "In 19 (5 O, was 6 O) 2.30 0.04 -0.05", "O 155 (In3Ga) 2.50 -0.24 0.39", "O 162 (In2Ga2) 2.51 -0.13 0.06", "O 116 (In2Ga) 2.79 -0.21 0.12", "O 140 (In2Ga) 2.89 -0.58 0.22", "O 157 (In3Zn) 2.90 -0.33 0.10", "O 90 (In2GaZn) 2.95 0.20 0.08", "O 100 (In4) 3.11 0.17 0.09", "O 91 (In2Ga) 3.30 -0.68 0.24", "O 113 (In2Ga) 3.43 -0.30 0.10", "In 13 (5 O) 3.51 0.25 0.19", "Ga 44 (4 O) 3.75 -0.44 0.02", "Ga 39 (5 O) 3.75 -0.20 0.03", "In 33 (5 O) 3.90 0.00 0.03", "In 8 (6 O) 3.91 -0.16 0.08", "O 152 (In2Zn, was In3Zn) 3.96 -0.25 -0.37"]}, "initial-state_shifts_in_r²SCAN_of_the_cell's_101_O": {"mean_change_from_the_perfect_film_of_the_11_within_4_Å_eV": 0.02, "greatest_eV": {"here": 0.66, "at_the_same_sites_in_the_perfect_film": 0.69}, "number_over_+0.8_eV": {"here": 0, "at_the_same_sites_in_the_perfect_film": 0}}, "rough_addition_to_the_shifts_beside_the_defect_if_it_were_alone,_with_no_background_or_free_carriers,_as_a_point_charge_in_the_film's_calculated_static_permittivity_eV": -0.19, "mean_seconds_for_one_hole_on_16_vCPUs,_with_the_last_two_starting_from_r²SCAN's_orbitals": {"the start in PBEsol": 352, "r²SCAN": 488, "LAK": 694, "HSE06": 3876}, "run_times": ["r²SCAN ground state, with core levels and field gradients, in VASP, 2 runs (174 atoms): 721 to 1,096 s each on 16 vCPUs (AMD EPYC, Intel Xeon).", "single points with a core hole in r²SCAN, then LAK, then HSE06, in VASP, 4 runs (174 atoms): 4,121 to 7,442 s each on 16 vCPUs (AMD EPYC).", "LAK ground state, with core levels and field gradients, in VASP (174 atoms): 936 s on 16 vCPUs (Intel Xeon).", "HSE06 ground state, with core levels and field gradients, in VASP (174 atoms): 2,947 s on 16 vCPUs (AMD EPYC)."]}